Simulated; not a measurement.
{"film": "amorphous InGaZnO₄", "defect": "one added H", "method": "Plane-wave PAW DFT in VASP 6.6.1, with the potentials In_d, Ga_d_GW, Zn, O and H, at 450 eV, in a periodic amorphous cell of about 72 metal atoms, made self-consistent at the one k-point (¼, ¼, ¼). Each run begins with a rough one in PBEsol, which in a charged cell gives a BRMIX warning, as it starts from neutral atoms. Every run is a single point at a structure that r²SCAN relaxed in our DFT code, in a cell that a learned potential had quenched. A defect's structure is a minimum from a search about one site. It needn't be the lowest there, nor its charge the stable one. The cell has one defect for about 100 O, and a uniform background cancels any charge. Its O are matched to the perfect film's by the least movement, which also names any vacant site, and a distance from the defect is from the nearest of that site and its H. r²SCAN and LAK are meta-GGAs, and HSE06 is a screened hybrid. A quadrupole coupling, as NMR sees it, is C_Q = eQV_zz/h, where V_zz is the largest principal value in size of the electric field gradient at the nucleus, with the atoms at rest and no spin. η is that tensor's asymmetry, from 0 to 1, and near 1 the sign of C_Q means little. Q is 2.85783 for ²H, −25.58 for ¹⁷O, 772 for ¹¹⁵In, 107 for ⁷¹Ga and 122 for ⁶⁷Zn, in mb (Pyykkö, Mol. Phys. 116, 1328, 2018), the last good to 8%. The cores are frozen, so their polarisation is left out. The atoms described are any H, any hydroxyl's O, the nearest metal to any H on metal and, where electrons are trapped, the nearby metal or pair of metals whose spheres gain most s electrons in r²SCAN. Beside an H, those must also match the metals that hold the electrons in our DFT code. If that leaves no O or no metal, the most changed one is added, which is that within 4 Å whose 1s level the defect moves most, up or down. In, Ga and Zn count as bonded to O within 2.65, 2.35 and 2.5 Å, and to H within 2.45, 2.2 and 2.25, and H to O within 1.3.", "film's_making": "The film is modelled by 8 cubic, periodic and stoichiometric cells of 168 atoms, with no surface and no hydrogen of their own. A learned potential cooled each from a melt, at 10 K/ps from 1,900 to 700 K, at no pressure. r²SCAN relaxed the cells to zero pressure, though a cube keeps a shear stress of about 1 GPa, and aged them: it put a vacancy (neutral, and +2) or a proton at each O, or a hydride beside each metal atom, relaxed, undid that and relaxed again, and kept any form that was over 0.04 eV lower with no O–O or metal–metal bond. A wider search can still find lower ones. A sputtered or ALD film isn't made so, and its structure may differ.", "known_errors": "Against PySCF's r²SCAN with all electrons in 11 small molecules, the gradients at In, Ga and Zn were on average 10 to 12% too small with the usual potentials, and 2 to 4% with semicore ones, which free the next s and p shells. With either they were about 4% too small at O, and 3% too large at H. In four cells of amorphous InGaZnO₄, semicore potentials raised In's by 10%, Ga's by 9% and Zn's by 4%. No value here is corrected for that. In five defects' cells with the usual potentials, a cutoff of 600 eV or four k-points moved an element's in r²SCAN by under 1% on average. No larger cell was tried, and no second code has repeated a film.", "lab_check": "Against seven measured couplings of Zn, Ga and O in crystalline oxides and hydroxides, r²SCAN's median miss was 20%, which misses our bar of 15%, LAK's 20% and HSE06's 18%. r²SCAN's were 20 to 26% too small at three Ga, 43% at the one Zn, and up to 17% too large at three O. With semicore potentials, which we tried afterwards, its median miss was 18%. We found none at In or H, or in a film.", "series": "Quadrupole couplings: added H atoms in amorphous InGaZnO₄", "cell": {"name": "cell 7, site 145", "atoms_with_no_defect": "In24 Ga24 Zn24 O96", "side_Å": 12.85, "film's_density_g/cm³": 5.84}, "charge": "−1", "hydrogen_is": "H on metal", "atoms_within_4_Å_of_the_defect_or_described_below,_by_their_numbers_in_this_cell,_xyz_in_Å": "H 168: 0.00 0.00 0.00; Zn 58: 1.33 -0.56 -0.76; Zn 52: -0.09 0.53 1.59; O 101: -1.96 -0.30 1.58; O 133: -0.02 2.52 0.59; O 162: -1.02 0.27 -2.47; O 157: 2.67 -0.56 0.66; O 108: 0.71 -1.98 -1.97; O 109: 1.79 0.87 -2.14; O 98: 0.60 -0.82 2.86; O 145: 0.88 -2.78 0.91; In 12: 1.39 2.65 -1.13; In 11: -1.79 -1.59 -2.17; Ga 28: -3.20 0.54 0.48; In 21: -1.93 -2.36 1.24; O 154: -1.44 -2.93 -0.66; O 84: -2.70 2.08 -0.44; O 73: 1.40 1.70 2.66; Ga 35: 2.09 -1.81 2.07; Ga 45: 0.41 -3.46 -0.76; Zn 66: -1.92 1.88 -2.49; Ga 29: -1.43 3.41 -0.09; O 94: -3.62 -0.60 -0.88; O 158: -0.62 3.27 -1.85; In 8: 0.47 0.39 -3.87; O 116: 2.57 2.92 0.55; In 16: 3.32 1.25 1.72", "about_this_form": ["This form came from a search for H on metal, which usually isn't the lowest at this charge: in r²SCAN a hydroxyl beside a metal–metal bond is often lower."], "nuclei": [{"nucleus": "²H of atom 168", "is": "an H on metal", "neighbours_(and_how_many_O_each_metal_has)": "Zn at 1.63 Å (3 O), Zn at 1.68 Å (4 O); nearest O at 2.54 and 2.59 Å", "C_Q_MHz": {"r²SCAN": 0.071, "LAK": 0.073, "HSE06": 0.073}, "η": {"r²SCAN": 0.34, "LAK": 0.33, "HSE06": 0.34}}, {"nucleus": "¹⁷O of atom 108", "is": "the most changed O within 4 Å", "neighbours_(and_how_many_O_each_metal_has)": "Ga at 1.93 Å (5 O), Zn at 1.93 Å (5 O), Zn at 1.96 Å (3 O), In at 2.54 Å (6 O)", "from_the_defect_Å": 2.88, "in_the_perfect_film": "Zn at 1.91 Å (4 O), Zn at 1.92 Å (4 O), Ga at 1.96 Å (5 O), In at 2.35 Å (6 O)", "moved_from_there_Å": 0.06, "in_the_perfect_film_in_r²SCAN": {"C_Q_MHz": -1.25, "η": 0.69}, "C_Q_MHz": {"r²SCAN": 1.32, "LAK": 1.26, "HSE06": 1.33}, "η": {"r²SCAN": 0.9, "LAK": 0.97, "HSE06": 0.98}}, {"nucleus": "⁶⁷Zn of atom 58", "is": "the nearest metal to an H on metal", "neighbours": "O at 1.96, 1.96 and 2.04 Å; H at 1.63 Å; nearest metal Zn at 2.96 Å", "from_the_defect_Å": 1.63, "in_the_perfect_film": "O at 1.86, 1.91, 2.02 and 2.11 Å; nearest metal Ga at 2.88 Å", "moved_from_there_Å": 0.45, "in_the_perfect_film_in_r²SCAN": {"C_Q_MHz": -28.8, "η": 0.78}, "C_Q_MHz": {"r²SCAN": 13.5, "LAK": 14.0, "HSE06": 14.3}, "η": {"r²SCAN": 0.92, "LAK": 0.87, "HSE06": 0.86}}], "other_atoms_within_4_Å": {"columns": "the atom (and its neighbours), its distance from the defect in Å, C_Q in MHz in the perfect film in r²SCAN, the same here in r²SCAN, LAK and HSE06, and η here in r²SCAN", "rows": ["Zn 52 (4 O and 1 H, was 5 O) 1.68 24.7 17.4 17.7 17.3 0.64", "O 101 (In2GaZn, was InGaZn) 2.54 3.89 -2.28 -2.21 -2.36 0.63", "O 133 (InGa2Zn) 2.59 -2.45 -1.87 -1.74 -1.97 0.81", "O 162 (In2Zn) 2.68 3.60 4.98 4.66 5.17 0.45", "O 157 (In2GaZn, was InGaZn2) 2.81 -1.14 0.78 0.76 0.76 0.12", "O 109 (In2GaZn) 2.92 -3.20 -2.99 -2.84 -3.15 0.16", "O 98 (InGaZn2) 3.04 1.78 2.65 2.56 2.65 0.15", "O 145 (InGa2, was In2Ga2) 3.06 -2.95 3.47 3.22 3.67 0.73", "In 12 (5 O) 3.20 -171 -143 -141 -151 0.11", "In 11 (6 O) 3.23 318 323 319 336 0.85", "Ga 28 (4 O) 3.28 7.2 -11.2 -11.1 -11.7 0.59", "In 21 (4 O, was 5 O) 3.29 44 115 113 123 0.17", "O 154 (In2Ga) 3.33 3.98 4.48 4.14 4.69 0.07", "O 84 (Ga3Zn) 3.44 3.91 -4.28 -4.12 -4.42 0.90", "O 73 (In2GaZn) 3.46 -2.95 -1.77 -1.60 -1.94 0.75", "Ga 35 (6 O) 3.46 13.1 8.8 8.9 9.1 0.61", "Ga 45 (5 O) 3.56 15.4 13.8 13.7 14.3 0.25", "Zn 66 (4 O) 3.66 -35.6 37.7 38.3 38.5 0.81", "Ga 29 (4 O) 3.70 21.5 23.0 23.1 23.9 0.79", "O 94 (In2Ga2, was InGa2) 3.77 -3.00 -2.44 -2.34 -2.49 0.63", "O 158 (In2GaZn) 3.81 2.69 2.47 2.33 2.61 0.44", "In 8 (5 O) 3.92 -156 -250 -248 -264 0.20", "O 116 (In2Ga) 3.93 4.33 4.36 4.11 4.49 0.22", "In 16 (6 O) 3.95 90 84 83 89 0.99"]}, "run_times": ["r²SCAN ground state, with core levels and field gradients, in VASP, 2 runs (168 to 169 atoms): 515 to 541 s each on 16 vCPUs (AMD EPYC, Intel Xeon).", "LAK ground state, with core levels and field gradients, in VASP (169 atoms): 532 s on 16 vCPUs (Intel Xeon).", "HSE06 ground state, with core levels and field gradients, in VASP (169 atoms): 3,853 s on 16 vCPUs (AMD EPYC)."]}